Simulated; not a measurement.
{"formula": "Ba2CaBi2", "space_group": "Cmc2_1", "property": "point defect", "of": {"defect": "Co on Ca's site"}, "method": {"name": "r²SCAN+rVV10 supercell at one k-point, searched from several starting structures in PBEsol, corrected for its size, and set against HSE06's band edges", "program": "VASP 6.6.1, with our DFT code for the band edges and the permittivity, and pydefect 0.10.1 for the correction", "known_error": "Twenty-nine levels of Ti to Cu, nearly all in tetrahedral semiconductors, were 0.2 eV from measured ones on average, but both in gaps of over 3.5 eV were 0.8 too high; formation energies were 0.5 eV off for Schottky and Frenkel pairs, nearly all in halides, and a like calculation of neutral oxygen vacancies was 0.8 eV off."}, "notes": ["Charges from +3 to −3 were calculated, in a supercell of 50 atoms whose images lie 13.2 Å apart. There, at one mean-value k-point, away from Γ, VASP relaxed 39 defect structures with PBEsol, and then, with r²SCAN+rVV10, the best at each charge that the defect held. A relaxation stops, often at its first step in the second functional, once it is predicted to gain under 4 meV more in the first or 8 meV in the second, and that gain is counted. One that runs out of steps may have up to 50 meV left. The size correction (after Kumagai and Oba) uses a static permittivity of 14.4 to 15.3 by axis.", "Where Co has a partly filled d or f shell, its levels are less sure, since r²SCAN misplaces such a shell.", "The remaining notes are on the crystal's structure and ground state.", "Without spin–orbit coupling, the gap in r²SCAN+rVV10 of a compound of Pb, Bi or Po can be far wider than the real one, as it is in PbTe and Bi₂Te₃.", "With spin–orbit coupling a gap in r²SCAN+rVV10 is usually too narrow, so it needn't be nearer the real one than the gap without."], "caution": "Some of these results are doubtful; see the notes after them.", "values": {"host_band_gap_eV": 1.36, "stable_charges": [1, 0, -1], "transition_levels": [{"charges": "+1/0", "above_valence_band_eV": 0.07, "below_conduction_band_eV": 1.29}, {"charges": "0/-1", "above_valence_band_eV": 0.81, "below_conduction_band_eV": 0.55}], "formation_energy_with_fermi_level_at_valence_band_top_eV": {"+3": 2.57, "+2": 2.21, "+1": 2.15, "0": 2.23, "-1": 3.04}, "formation_energy_with_fermi_level_in_mid_gap_eV": 2.23, "growth_for_these_energies": {"favours_the_defect": "most", "chemical_potentials_from_elements_at_0_K_eV": {"Co": 0.0, "Ca": -0.9}, "in_equilibrium_with": ["elemental Co", "solid Ba₃Bi₂ (structure by analogy)", "solid BaCa₂Bi₂ (structure by analogy)", "solid Ba₄Bi₃ (structure by analogy)"]}, "unpaired_electrons": {"+1": 4, "0": 3, "-1": 2}, "capture_of_a_carrier": {"charge_before": -1, "captures": "hole", "zero_phonon_line_eV": 0.81, "relaxation_energy_eV": 0.21, "mean_phonon_energy_meV": 12, "huang_rhys_factor": 16.7, "classical_barrier_to_nonradiative_capture_eV": 0.45, "emission_peak_if_radiative_eV": 0.61, "emission_width_at_300_K_eV": 0.25}}, "structure": {"cell": {"a": 5.169, "b": 19.292, "c": 8.694}, "sites": [["Ba", "4a", 0, 0.0361, 0], ["Ba", "4a", 0, 0.2018, 0.3338], ["Ca", "4a", 0, 0.404, 0.1521], ["Bi", "4a", 0, 0.1762, 0.7428], ["Bi", "4a", 0, 0.438, 0.7903]], "relaxed_in": "r²SCAN+rVV10", "starting_structure": "a calculated one from the Alexandria database"}, "ground_state": {"method": "r²SCAN+rVV10", "program": "our DFT code", "energy_above_hull_meV_per_atom": 1, "magnetic_order": "none"}, "notes_on_the_results": {"notes": ["Aligned by the mean electrostatic potential, HSE06's valence-band top lies 0.15 eV below r²SCAN+rVV10's, and its conduction-band bottom 0.11 eV above r²SCAN+rVV10's, whose gap is 1.11 eV with the supercell's settings. These values leave out spin–orbit coupling, which narrows the ground state's gap by 0.37 eV. Unless it is said below, a deep level stays put while those edges move, so its depth changes by that edge's shift.", "At a charge of +1, with four unpaired electrons and 74% of the atoms' spin on one Co, it has 4 Bi at 2.72 to 2.94 Å, where Ca had 4 Bi at 3.11 to 3.28 Å. At a charge of 0, with three unpaired electrons and 91% of the atoms' spin on one Co, it has 4 Bi at 2.83 to 3.05 Å, where Ca had 4 Bi at 3.11 to 3.28 Å. At a charge of −1, with two unpaired electrons and 98% of the atoms' spin on one Co, it has 4 Bi at 2.91 to 3.09 Å and 2 Ba at 3.52 Å, where Ca had 4 Bi at 3.11 to 3.28 Å.", "These energies put the crystal 1 meV per atom above its competing phases of other formulas, which is within the functional's error, so it is taken as level with them, which narrows the chemical potentials' range or fixes them.", "At a charge of −1 the defect can capture a hole from the valence-band top, which frees 0.81 eV. The atoms then move, by 4.3 amu^½ Å in mass-weighted distance, and give 0.21 eV to phonons, so the emission peaks at 0.61 eV. Of that relaxation, 0.08 eV is the correction for the cell's size, mostly for the ions' polarisation beyond it. The motion and its forces are only those within the cell. By the forces that set off that motion, the phonons' mean energy is 12 meV, and so the Huang–Rhys factor is 17. That makes the band 0.12 eV wide at half its height in the cold, and 0.25 eV at 300 K. The two states' parabolas cross 0.45 eV up, which is the classical barrier to capture without light. Any error in HSE06's gap passes into these energies. Stiff modes rule the phonons' mean energy, so the Huang–Rhys factor is a lower bound. This isn't the light of a transition within Co's own d or f shells, which wasn't calculated. In our tests in GaN, this method's emission peaks were 0.15 to 0.9 eV too low.", "With the Fermi level at the valence-band top, the formation energy is 7.95 eV at a charge of −3. By these runs that charge is never stable, and in a larger cell the defect may not keep it.", "At a charge of +3 and +2, where it isn't stable, the last carriers may be the band's own, which only so small a cell holds near the defect. The level (+1/0) lies inside r²SCAN's own valence band, and would leave the gap if it moved with that edge to HSE06's. The level (+1/0) lies so near the valence-band top that the charge +1 may not be stable. Only the nearest neighbours are listed, so longer bonds may be left out."]}, "run_times": {"this_property": ["Our DFT code, r²SCAN single point, 2 runs (10 atoms): 14 s (24 k-points) and 33 s (120 k-points) on 4 vCPUs (AMD EPYC).", "Our DFT code, r²SCAN single point with band energies, 2 runs (10 atoms, 24 k-points): 16 s (bands at 8 k-points) and 36 s (bands at 49 k-points) on 4 vCPUs (AMD EPYC).", "Our DFT code, HSE06 single point with band energies (10 atoms, 48 k-points, bands at 1 k-point): 1.8 min on 32 vCPUs (AMD EPYC).", "Our DFT code, r²SCAN single point with band energies (10 atoms, 48 k-points, bands at 4 k-points): 19 s on 4 vCPUs (AMD EPYC).", "Our DFT code, r²SCAN DFPT Γ-point phonons, permittivity and Born charges with their ground state (10 atoms, 48 k-points, 324-point k-mesh for the density and further k-points of its own for the field's response): 2.6 min on 16 vCPUs (AMD EPYC).", "pydefect, finite-size charge corrections, 45 runs: 2 to 4 s each on 4 vCPUs (AMD EPYC), summing to 1.9 min.", "Its runs, timed or not, include those on the perfect crystal, and any on an element, but not those behind its hull of competing phases."]}}